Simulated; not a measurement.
{"series": "Reduction of Sn(IV) with only water's ligands, at a net charge of q, to Sn(II), with a proton for each electron", "what_changes": "the net charge q, by protons", "about": "These values are gathered from the members' own records, and the series may have further members that aren't given here. A pair of members is compared in the methods that have both. The methods disagree on it if two put it in opposite orders, each by more than any stated margin, and it's otherwise too close to tell if one is within that margin. Signs are counted likewise. A percentage is null where the mean size is within the margin. Agreement between methods doesn't show that they're right.", "quantities": [{"quantity": "standard potential against the hydrogen electrode, in V, with 12 outer waters", "methods_and_checks": ["Single points in def2-TZVPD and SMD water, with any CCSD(T) in a local approximation (DLPNO) and near its basis limit, on B3LYP-D4's structures and vibrations of the lowest forms that a learned potential proposed, at 25 °C. Any CCSD(T) has ωB97M-V's outer waters. All methods share their arrangements, which scatter by about 6 kJ/mol a solute, so small differences between members may be chance. Against 76 potentials that were measured, or follow from measured constants, ωB97M-V's values with 12 outer waters were 0.20 V off on average (34% of their mean size), with a mean error of +0.12. The other methods' average misses were: PBE0-D3(BJ) 0.19, r²SCAN-D4 0.31, CCSD(T) 0.08 (on 12). Between like-charged cases that differ only in the ion or the ligand, the 104 changes were off by 35% of their measured mean size, and 96% of the 83 of 0.2 V or more had the right sign. Within one oxidation state, the 46 changes were off by 14% of their measured mean size, and 100% of the 35 of 0.2 V or more had the right sign. The check of ωB97M-V, whose marks were 0.3 V, 50% and 85%, was passed."], "members": [{"member": "q = +2", "note": "[Sn(OH)₂(H₂O)₄]²⁺ + 2 H⁺ + 2 e⁻ ⇌ [Sn(H₂O)₅]²⁺ + H₂O.", "ωB97M-V": 0.16, "PBE0-D3(BJ)": 0.21, "r²SCAN-D4": 0.04, "CCSD(T)": 0.08}, {"member": "q = +1", "note": "[Sn(OH)₃(H₂O)₃]⁺ + 2 H⁺ + 2 e⁻ ⇌ [Sn(OH)(H₂O)₃]⁺ + 2 H₂O. Its record lists a doubt.", "ωB97M-V": 0.11, "PBE0-D3(BJ)": 0.21, "r²SCAN-D4": 0.04, "CCSD(T)": 0.07}, {"member": "q = 0", "note": "[Sn(OH)₄(H₂O)₂] + 2 H⁺ + 2 e⁻ ⇌ [Sn(OH)₂(H₂O)] + 3 H₂O.", "ωB97M-V": 0.05, "PBE0-D3(BJ)": 0.19, "r²SCAN-D4": 0.0, "CCSD(T)": 0.04}, {"member": "q = −1", "note": "[Sn(OH)₅(H₂O)]⁻ + 2 H⁺ + 2 e⁻ ⇌ [Sn(OH)₃]⁻ + 3 H₂O.", "ωB97M-V": 0.02, "PBE0-D3(BJ)": 0.18, "r²SCAN-D4": 0.0, "CCSD(T)": 0.02}], "agreement": {"margin": 0.05, "all methods": {"on_each_member's_sign": {"agree": 0, "disagree": 0, "too_close_to_tell": 4}, "on_each_pair's_order": {"agree": 0, "disagree": 0, "too_close_to_tell": 6}}, "PBE0-D3(BJ) against ωB97M-V": {"on_each_member's_sign": {"agree": 2, "disagree": 0, "too_close_to_tell": 2}, "on_each_pair's_order": {"agree": 0, "disagree": 0, "too_close_to_tell": 6}, "mean_difference": 0.113, "mean_absolute_difference_as_percent_of_the_mean_size": 132.4, "mean_absolute_difference_in_changes_between_members_as_percent_of_their_mean_size": 77.1}, "r²SCAN-D4 against ωB97M-V": {"on_each_member's_sign": {"agree": 0, "disagree": 0, "too_close_to_tell": 4}, "on_each_pair's_order": {"agree": 0, "disagree": 0, "too_close_to_tell": 6}, "mean_difference": -0.065, "mean_absolute_difference_as_percent_of_the_mean_size": 76.5, "mean_absolute_difference_in_changes_between_members_as_percent_of_their_mean_size": 66.7}, "CCSD(T) against ωB97M-V": {"on_each_member's_sign": {"agree": 2, "disagree": 0, "too_close_to_tell": 2}, "on_each_pair's_order": {"agree": 1, "disagree": 0, "too_close_to_tell": 5}, "mean_difference": -0.0325, "mean_absolute_difference_as_percent_of_the_mean_size": 38.2, "mean_absolute_difference_in_changes_between_members_as_percent_of_their_mean_size": 56.3}}}, {"quantity": "standard potential against the hydrogen electrode, in V, with no outer waters", "methods_and_checks": ["Single points in def2-TZVPD and SMD water, with any CCSD(T) in a local approximation (DLPNO) and near its basis limit, on B3LYP-D4's structures and vibrations of the lowest forms that a learned potential proposed, at 25 °C. Each species' form was chosen by ωB97M-V, allowing for outer waters, and so needn't be its lowest without them, or in another method. Against 76 potentials that were measured, or follow from measured constants, ωB97M-V's values with no outer waters were 0.47 V off on average (83% of their mean size), with a mean error of +0.43. The other methods' average misses were: PBE0-D3(BJ) 0.36, r²SCAN-D4 0.27, LC-ωPBE-D3(BJ) 0.44, CCSD(T) 0.29 (on 12). Between like-charged cases that differ only in the ion or the ligand, the 104 changes were off by 29% of their measured mean size, and 99% of the 83 of 0.2 V or more had the right sign. Within one oxidation state, the 46 changes were off by 18% of their measured mean size, and 100% of the 35 of 0.2 V or more had the right sign. The check of ωB97M-V, whose marks were 0.3 V, 50% and 85%, was missed."], "members": [{"member": "q = +2", "note": "[Sn(OH)₂(H₂O)₄]²⁺ + 2 H⁺ + 2 e⁻ ⇌ [Sn(H₂O)₅]²⁺ + H₂O.", "ωB97M-V": 0.52, "PBE0-D3(BJ)": 0.58, "r²SCAN-D4": 0.42, "LC-ωPBE-D3(BJ)": 0.39, "CCSD(T)": 0.44}, {"member": "q = +1", "note": "[Sn(OH)₃(H₂O)₃]⁺ + 2 H⁺ + 2 e⁻ ⇌ [Sn(OH)(H₂O)₃]⁺ + 2 H₂O. Its record lists a doubt.", "ωB97M-V": 0.38, "PBE0-D3(BJ)": 0.44, "r²SCAN-D4": 0.28, "LC-ωPBE-D3(BJ)": 0.29, "CCSD(T)": 0.34}, {"member": "q = 0", "note": "[Sn(OH)₄(H₂O)₂] + 2 H⁺ + 2 e⁻ ⇌ [Sn(OH)₂(H₂O)] + 3 H₂O.", "ωB97M-V": 0.31, "PBE0-D3(BJ)": 0.38, "r²SCAN-D4": 0.21, "LC-ωPBE-D3(BJ)": 0.24, "CCSD(T)": 0.3}, {"member": "q = −1", "note": "[Sn(OH)₅(H₂O)]⁻ + 2 H⁺ + 2 e⁻ ⇌ [Sn(OH)₃]⁻ + 3 H₂O.", "ωB97M-V": 0.25, "PBE0-D3(BJ)": 0.33, "r²SCAN-D4": 0.16, "LC-ωPBE-D3(BJ)": 0.18, "CCSD(T)": 0.24}], "agreement": {"margin": 0.05, "all methods": {"on_each_member's_sign": {"agree": 4, "disagree": 0}, "on_each_pair's_order": {"agree": 4, "disagree": 0, "too_close_to_tell": 2}}, "PBE0-D3(BJ) against ωB97M-V": {"on_each_member's_sign": {"agree": 4, "disagree": 0}, "on_each_pair's_order": {"agree": 5, "disagree": 0, "too_close_to_tell": 1}, "mean_difference": 0.0675, "mean_absolute_difference_as_percent_of_the_mean_size": 18.5, "mean_absolute_difference_in_changes_between_members_as_percent_of_their_mean_size": 8.0}, "r²SCAN-D4 against ωB97M-V": {"on_each_member's_sign": {"agree": 4, "disagree": 0}, "on_each_pair's_order": {"agree": 5, "disagree": 0, "too_close_to_tell": 1}, "mean_difference": -0.0975, "mean_absolute_difference_as_percent_of_the_mean_size": 26.7, "mean_absolute_difference_in_changes_between_members_as_percent_of_their_mean_size": 3.4}, "LC-ωPBE-D3(BJ) against ωB97M-V": {"on_each_member's_sign": {"agree": 4, "disagree": 0}, "on_each_pair's_order": {"agree": 5, "disagree": 0, "too_close_to_tell": 1}, "mean_difference": -0.09, "mean_absolute_difference_as_percent_of_the_mean_size": 24.7, "mean_absolute_difference_in_changes_between_members_as_percent_of_their_mean_size": 22.7}, "CCSD(T) against ωB97M-V": {"on_each_member's_sign": {"agree": 4, "disagree": 0}, "on_each_pair's_order": {"agree": 5, "disagree": 0, "too_close_to_tell": 1}, "mean_difference": -0.035, "mean_absolute_difference_as_percent_of_the_mean_size": 9.6, "mean_absolute_difference_in_changes_between_members_as_percent_of_their_mean_size": 27.3}}}]}